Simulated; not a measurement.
{"series": "Loss of hmds from Sn(hmds)Z3 as a radical, in the gas", "what_changes": "the ligand Z, which stays", "about": "These values are gathered from the members' own records, and the series may have further members that aren't given here. A pair of members is compared in the methods that have both. The methods disagree on it if two put it in opposite orders, each by more than any stated margin, and it's otherwise too close to tell if one is within that margin. Signs are counted likewise. A percentage is null where the mean size is within the margin. Agreement between methods doesn't show that they're right.", "quantities": [{"quantity": "the reaction's enthalpy at 298 K, in kJ/mol", "methods_and_checks": ["Single points, in Gaussian bases, on PBE0-D3(BJ) structures, with shared vibrational and spin–orbit terms. CCSD(T) is in a triple-zeta basis, with MP2's correction to quadruple zeta. A member may never have been made. The check that follows covers only the members that are marked as within it. On 36 measured main-group bond enthalpies (nearly all to H, halogens or alkyls, and none of them to Ga or In), ωB97M-V is off by a mean of 10 kJ/mol (3.1%), and passes the marks that were set beforehand."], "members": [{"member": "SnH3(hmds) (Z = H)", "ωB97M-V": 335.3, "PBE0-D3(BJ)": 322.2, "r²SCAN-D4": 305.1, "ωB97M(2)": 344.2, "CCSD(T)": 343.8}, {"member": "SnMe3(hmds) (Z = Me)", "ωB97M-V": 351.1, "PBE0-D3(BJ)": 335.2, "r²SCAN-D4": 317.4, "ωB97M(2)": 358.4, "CCSD(T)": 359.9}, {"member": "SnCl3(hmds) (Z = Cl)", "ωB97M-V": 330.4, "PBE0-D3(BJ)": 314.6, "r²SCAN-D4": 294.5, "ωB97M(2)": 342.3, "CCSD(T)": 341.2}], "agreement": {"margin": 4.0, "all methods": {"on_each_member's_sign": {"agree": 3, "disagree": 0}, "on_each_pair's_order": {"agree": 2, "disagree": 0, "too_close_to_tell": 1}}, "PBE0-D3(BJ) against ωB97M-V": {"on_each_member's_sign": {"agree": 3, "disagree": 0}, "on_each_pair's_order": {"agree": 3, "disagree": 0}, "mean_difference": -14.9, "mean_absolute_difference_as_percent_of_the_mean_size": 4.4, "mean_absolute_difference_in_changes_between_members_as_percent_of_their_mean_size": 13.5}, "r²SCAN-D4 against ωB97M-V": {"on_each_member's_sign": {"agree": 3, "disagree": 0}, "on_each_pair's_order": {"agree": 3, "disagree": 0}, "mean_difference": -33.3, "mean_absolute_difference_as_percent_of_the_mean_size": 9.8, "mean_absolute_difference_in_changes_between_members_as_percent_of_their_mean_size": 27.5}, "ωB97M(2) against ωB97M-V": {"on_each_member's_sign": {"agree": 3, "disagree": 0}, "on_each_pair's_order": {"agree": 2, "disagree": 0, "too_close_to_tell": 1}, "mean_difference": 9.37, "mean_absolute_difference_as_percent_of_the_mean_size": 2.8, "mean_absolute_difference_in_changes_between_members_as_percent_of_their_mean_size": 22.2}, "CCSD(T) against ωB97M-V": {"on_each_member's_sign": {"agree": 3, "disagree": 0}, "on_each_pair's_order": {"agree": 2, "disagree": 0, "too_close_to_tell": 1}, "mean_difference": 9.37, "mean_absolute_difference_as_percent_of_the_mean_size": 2.8, "mean_absolute_difference_in_changes_between_members_as_percent_of_their_mean_size": 11.1}}}, {"quantity": "the length of the bond that breaks, in Å", "methods_and_checks": ["Relaxed in PBE0-D3(BJ), in the DFT code. On 33 measured gas-phase bond lengths, PBE0-D3(BJ) is off by a mean of 0.009 Å (0.5%), and passes the marks that were set beforehand."], "members": [{"member": "SnH3(hmds) (Z = H)", "PBE0-D3(BJ)": 2.044}, {"member": "SnMe3(hmds) (Z = Me)", "PBE0-D3(BJ)": 2.069}, {"member": "SnCl3(hmds) (Z = Cl)", "PBE0-D3(BJ)": 1.992}]}]}